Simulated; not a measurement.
{"formula": "Ga5Sn2", "space_group": "C2/m", "property": "orbital make-up of the electronic states", "method": {"name": "r²SCAN, with Löwdin's projections of the states", "program": "our DFT code", "known_error": "In our tests on 61 crystals, our DFT code and VASP agreed within 0.05 eV on a centre and 1 point on a share nine times in ten, but another choice of orbitals often changes a share by 10 to 60% of itself, and typically moves a centre by 0.1 eV, or by 0.3 for an early metal's d and 0.7 for a metal's p."}, "notes": ["Our DFT code projects the states on free atoms' orbitals, made orthogonal by Löwdin's method, and our own script averages over energy, so counts and shares are approximate.", "A shell's centre is the mean energy of the middle 80% of its filled states, over all its element's atoms, and its marks are the means around their 10% and 90% points. Its count includes its share of the bonds, so a formally empty shell has one too.", "Energies are from the Fermi level, and states are counted down to −17 eV. A shell may have gaps between its marks, so its centre is a mean and needn't be a level. Weight in a distant band can pull a mark far out, and the centre too.", "Densities of states are of both spins, and are converged to about 5%, except beside narrow peaks and in dips. Those at the Fermi level are averaged over about 0.1 eV, so beside a steep edge they take in its tail.", "The rest of the states lies in shells that aren't named, such as most elements' outer s, or in no orbital, as between the atoms.", "These states are calculated without spin–orbit coupling, which would split Sn 5p.", "The remaining notes are on the crystal's structure and ground state.", "r²SCAN puts grey tin, the reference for Sn, about 0.1 eV per atom too far below white tin, the metal (against the real difference in Mehl et al., arXiv:2010.07168). So a metal's formation energy can be about 0.1 eV too high for each Sn atom, as our fit to measured intermetallics also finds, with a wide scatter. That changes its energy above the hull only where elemental Sn is a competing phase."], "caution": "The crystal's structure or ground state is in some doubt; see the notes after the results.", "values": {"filled_shells": {"Ga 4s": {"electrons_per_atom": 1.1, "centre_eV": -6.14, "lower_mark_eV": -10.0, "upper_mark_eV": -1.9}, "Ga 4p": {"electrons_per_atom": 2.0, "centre_eV": -3.81, "lower_mark_eV": -8.9, "upper_mark_eV": -0.7}, "Sn 5s": {"electrons_per_atom": 1.5, "centre_eV": -6.53, "lower_mark_eV": -10.1, "upper_mark_eV": -2.1}, "Sn 5p": {"electrons_per_atom": 2.2, "centre_eV": -3.16, "lower_mark_eV": -8.4, "upper_mark_eV": -0.5}}, "states_at_the_fermi_level_per_eV_per_atom": 0.37, "mean_states_per_eV_per_atom_in_ranges_from_the_fermi_level": {"−1.5 to 0 eV": 0.42, "−0.3 to 0 eV": 0.37, "0 to 0.3 eV": 0.35, "0 to 1.5 eV": 0.4}, "shares_at_the_fermi_level_percent": {"Ga 4p": 49, "Sn 5p": 31, "Ga 4s": 12, "Sn 5s": 6, "the rest": 2}, "states_at_the_fermi_level_per_eV_per_atom_of_its_element": {"Ga 4s": 0.061, "Ga 4p": 0.25, "Sn 5s": 0.078, "Sn 5p": 0.41}}, "structure": {"cell": {"a": 12.438, "b": 4.078, "c": 7.635, "beta": 128.19}, "sites": [["Ga", "2a", 0, 0, 0], ["Ga", "4i", 0.1291, 0, 0.6349], ["Ga", "4i", 0.2307, 0, 0.09], ["Sn", "4i", 0.3756, 0, 0.6569]], "relaxed_in": "r²SCAN", "starting_structure": "a calculated one from the Alexandria database"}, "ground_state": {"method": "r²SCAN", "program": "our DFT code", "energy_above_hull_meV_per_atom": 114, "magnetic_order": "none"}, "notes_on_the_results": {"notes": ["Within 1.5 eV of the Fermi level the density of states, per eV and atom and averaged over about 0.1 eV, is highest (0.47) at −1.35 eV. Within 1.5 eV of the Fermi level it is lowest (0.29) at +0.40 eV.", "The remaining notes are on the crystal's structure and ground state.", "The crystal's relaxation moved far from the starting structure."]}, "run_times": {"this_property": ["Our DFT code, r²SCAN single point with density of states (7 atoms, 10×10×10 k-mesh, 18×18×18 k-mesh for the density of states): 78 s on 16 vCPUs (AMD EPYC)."]}}